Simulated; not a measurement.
{"formula": "SrCaAuAl", "space_group": "Amm2", "property": "relaxed structure and formation energy", "method": {"name": "r²SCAN", "program": "our DFT code", "known_error": "On alloys and other crystals with few anions or none in our tests, it missed measured formation enthalpies by 0.05 eV per atom and volumes by 1.5% on average. Its competing phases and elements may have used any of our builds. Put on one zero, their energies agreed within 0.13 meV per atom in nine of ten, but about one magnetic run in fifty ended in another state."}, "notes": ["A learned potential took the relaxation's first steps, and DFT finished it. No distortion of lower symmetry was looked for, except any that an order of spins or orbitals brings, so the crystal may be unstable against one.", "The values with spin–orbit coupling rest on a further run, with no atom moved. All the others leave it out. In our tests on six compounds, our DFT code and VASP differed by 0.01 eV per atom on average in the coupling's effect on the formation energy.", "The hull is built from a list of measured and predicted phases of these elements, in the same method. Most of those were relaxed by a learned potential and then loosely by DFT, which in a few left the potential's cell as it was.", "In our tests the cohesive energies of 22 transition metals missed by 0.4 eV per atom on average, and a compound carries its elements' errors in proportion.", "The states at the Fermi level are averaged over about 0.1 eV.", "The formation energy is relative to fcc Sr (ferromagnetic in r²SCAN, unlike the real metal; the moments lower that metal by about 8 meV per Sr atom), fcc Ca, fcc Au and fcc Al.", "Our list of phases has no other structure of this formula, so none was compared."], "structure": {"cell": {"a": 4.471, "b": 4.537, "c": 11.553}, "sites": [["Sr", "2a", 0, 0, 0], ["Ca", "2b", 0.5, 0, 0.2888], ["Au", "2b", 0.5, 0, 0.596], ["Al", "2a", 0, 0, 0.7079]], "relaxed_in": "r²SCAN", "before_relaxation": {"source": "a calculated one from the Alexandria database", "space_group": "Amm2", "cell": {"a": 4.517, "b": 4.572, "c": 11.49}, "sites": [["Sr", "2a", 0, 0, 0], ["Ca", "2b", 0.5, 0, 0.2892], ["Au", "2b", 0.5, 0, 0.5952], ["Al", "2a", 0, 0, 0.7078]]}}, "values": {"formation_energy_eV_per_atom": -0.507, "energy_above_hull_meV_per_atom": 77, "cohesive_energy_eV_per_atom": 3.23, "band_gap_eV": 0.0, "states_at_fermi_level_per_eV_per_atom": 0.8, "unenhanced_sommerfeld_coefficient_mJ_per_K2_per_mol_of_atoms": 1.89, "density_g_per_cm3": 4.98, "volume_Å3_per_atom": 29.3, "magnetic_order": "none", "formation_energy_with_spin_orbit_eV_per_atom": -0.524, "band_gap_with_spin_orbit_eV": 0.0, "states_at_fermi_level_with_spin_orbit_per_eV_per_atom": 0.75, "dimensions_of_bonding": 3, "is_polar": true, "nearest_neighbours_Å": {"Au–Al": 2.58, "Ca–Au": 3.18, "Sr–Al": 3.3}, "neighbours": {"Sr": "3 Al (2 at 3.30 and 1 at 3.37 Å), 4 Au at 3.37 Å and 6 Ca (4 at 4.01 and 2 at 4.02 Å)", "Ca": "3 Au (2 at 3.18 and 1 at 3.55 Å), 4 Al at 3.32 Å and 6 Sr (4 at 4.01 and 2 at 4.02 Å)", "Au": "2 Al at 2.58 Å (120° apart), 3 Ca (2 at 3.18 and 1 at 3.55 Å) and 4 Sr at 3.37 Å", "Al": "2 Au at 2.58 Å (120° apart), 3 Sr (2 at 3.30 and 1 at 3.37 Å) and 4 Ca at 3.32 Å"}, "lowest_mixture_of_other_formulas": [{"formula": "CaAl2", "space_group": "Fd-3m", "share_of_atoms": 0.375, "formation_energy_eV_per_atom": -0.363, "structure_is_from": "the Materials Project"}, {"formula": "Sr2Ca3Au4", "space_group": "P2_1/c", "share_of_atoms": 0.375, "formation_energy_eV_per_atom": -0.801, "structure_is_from": "Alexandria"}, {"formula": "Sr2Au", "space_group": "Pbca", "share_of_atoms": 0.25, "formation_energy_eV_per_atom": -0.59, "structure_is_by_analogy": true}], "energy_above_that_mixture_meV_per_atom": 77}, "notes_on_the_results": {"notes": ["No moments survive from a start with parallel spins."]}, "run_times": {"relaxation_and_ground_state": ["The learned potential PET-MAD, first guess at the structure, which DFT may not use (4 atoms): 10 s on 4 vCPUs (AMD EPYC).", "Our DFT code, r²SCAN single point, 3 runs (4 atoms): from 8 s (256 k-points, light settings) to 17 s (72 k-points, spin-polarised) on 4 vCPUs (AMD EPYC), summing to 37 s.", "Our DFT code, r²SCAN relaxation (4 atoms, 320 k-points, 6 steps): 21 s on 4 vCPUs (AMD EPYC).", "Our DFT code, r²SCAN relaxation (4 atoms, 1,944 k-points, 7 steps): 27 s on 16 vCPUs (AMD EPYC).", "Our DFT code, r²SCAN single point with band energies (4 atoms, 420 k-points, bands at 304 k-points): 20 s on 4 vCPUs (AMD EPYC).", "Our DFT code, r²SCAN single point with density of states (4 atoms, 1,500 k-points): 16 s on 16 vCPUs (Intel Xeon).", "Our DFT code, r²SCAN+SOC single point with density of states (4 atoms, 1,500 k-points): 27 s on 16 vCPUs (AMD EPYC).", "Together these used 25 vCPU-minutes."]}}